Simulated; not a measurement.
{"formula": "Cs3Na(CO3)2", "space_group": "P-3m1", "property": "electric field gradients and quadrupole couplings", "method": {"name": "r²SCAN", "program": "dft", "known_error": "In our tests on 74 crystals, 83 quadrupole couplings of various elements lay typically 10% from the measured ones, and within 25% four times in five, though small ones can be far off."}, "notes": ["The gradients are for atoms at rest. Vzz is the tensor's principal value of largest size. A coupling is the size of eQVzz/h, for the isotope's tabulated quadrupole moment Q (Stone, IAEA, INDC(NDS)-0833, 2021). A site's number counts its element's sites in the structure's order.", "The remaining notes are on the crystal's structure and ground state.", "The gap in r²SCAN is typically 20 to 30% too narrow, by our tests."], "caution": "Some of these results are doubtful; see the notes after them.", "values": {"sites": {"Cs1": {"Vzz_1e21_V_per_m2": -7.39, "asymmetry": 0.0, "isotope": "133Cs", "quadrupole_coupling_size_MHz": 0.613, "highest_NQR_line_MHz": 0.131}, "Cs2": {"Vzz_1e21_V_per_m2": 19.2, "asymmetry": 0.0, "isotope": "133Cs", "quadrupole_coupling_size_MHz": 1.6, "highest_NQR_line_MHz": 0.342}, "Na": {"Vzz_1e21_V_per_m2": 0.72, "asymmetry": 0.0, "Vzz_axis": "along c", "isotope": "23Na", "quadrupole_coupling_size_MHz": 1.81, "highest_NQR_line_MHz": 0.906}, "C": {"Vzz_1e21_V_per_m2": 2.99, "asymmetry": 0.0}, "O": {"Vzz_1e21_V_per_m2": -13.0, "asymmetry": 0.9, "isotope": "17O", "quadrupole_coupling_size_MHz": 8.02, "highest_NQR_line_MHz": 2.16}}}, "structure": {"cell": {"a": 6.001, "c": 7.125}, "sites": [["Cs", "1a", 0, 0, 0], ["Cs", "2d", "1/3", "2/3", 0.2674], ["Na", "1b", 0, 0, 0.5], ["C", "2d", "1/3", "2/3", 0.7059], ["O", "6i", 0.2087, 0.7913, 0.705]], "relaxed_in": "r²SCAN", "starting_structure": "a calculated one from the Alexandria database"}, "ground_state": {"method": "r²SCAN", "program": "dft", "energy_above_hull_meV_per_atom": 40, "magnetic_order": "none"}, "notes_on_the_results": {"notes": ["Where the asymmetry is near 1, Vzz's sign and axis say little."]}, "run_times": {"this_property": ["r²SCAN single point with electric field gradients (12 atoms, 180 k-points): 12 s on 4 vCPUs (Intel Xeon)."]}}